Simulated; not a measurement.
{"formula": "Sr3Cu3(PO4)4", "space_group": "P2_1/c", "property": "core-level binding energy in X-ray photoemission", "of": {"line": "P 2p3/2"}, "method": {"name": "HSE06 without the valence electrons' spin–orbit coupling, with a core electron taken out of one atom in a supercell of 104 atoms, and the valence electrons relaxed (ΔSCF)", "program": "dft", "known_error": "In our tests without moments, this calculation in HSE06 missed 25 measured lines of B to Ti by 0.45 eV on average, mostly on the low side."}, "notes": ["The spins were started in the crystal's ferrimagnetic order.", "Counted from the valence band's top, an energy tells as much of that top as of the atom's charge, and a spectrum that is counted from the Fermi level would lie higher.", "The sites of P are numbered as the structure lists them, and a value without a site is the mean over its atoms.", "The energies are the calculation's own, with no measured line to set their scale. In the supercell, the DFT code's search for a lower state of the electrons was off. Satellites, vibrations and surfaces are left out.", "The remaining notes are on the crystal's structure and ground state.", "r²SCAN can choose the wrong magnetic order, or give one to a crystal that really has none."], "caution": "The crystal's structure or ground state is in some doubt; see the notes after the results.", "structure": {"cell": {"a": 9.23, "b": 4.936, "c": 17.338, "beta": 119.78}, "sites": [["Sr", "2a", 0, 0, 0], ["Sr", "4e", 0.3067, 0.034, 0.2638], ["Cu", "2d", 0.5, 0, 0.5], ["Cu", "4e", 0.2061, 0.5349, 0.3789], ["P", "4e", 0.0333, 0.5234, 0.1637], ["P", "4e", 0.4387, 0.5115, 0.5871], ["O", "4e", 0.0213, 0.6698, 0.6439], ["O", "4e", 0.0935, 0.1322, 0.6094], ["O", "4e", 0.1364, 0.5752, 0.85], ["O", "4e", 0.1749, 0.0165, 0.7625], ["O", "4e", 0.2697, 0.5674, 0.5036], ["O", "4e", 0.4256, 0.1904, 0.9191], ["O", "4e", 0.4358, 0.5888, 0.6709], ["O", "4e", 0.4928, 0.212, 0.5922]], "relaxed_in": "r²SCAN", "starting_structure": "a calculated one from the Materials Project"}, "values": {"binding_energy_from_the_valence_band_top_eV": 130.21, "binding_energy_from_the_valence_band_top_by_site_eV": {"P1": 129.93, "P2": 130.5}, "counted_from": "the valence band's top"}, "ground_state": {"method": "r²SCAN", "program": "dft", "energy_above_hull_meV_per_atom": 6, "magnetic_order": "ferrimagnetic", "kind_of_order_is_decided_in_this_method": false}, "notes_on_the_results": {"notes": ["The same calculation in plain r²SCAN gives a mean of 133.35 eV. Part of that difference is the core's own, and alike in all of the element's crystals.", "The hole leaves the supercell charged. The DFT code adds 0.52 eV for its periodic images, with the electrons' permittivity of 3.0 to 3.6 that it gives in PBEsol+U.", "The remaining notes are on the crystal's structure and ground state.", "The magnetic order is undecided, since the lowest states are too close to rank with confidence.", "Without a U, the gap in r²SCAN of a compound with moments on an open d shell can be several times too narrow."]}, "run_times": {"this_property": ["HSE06 single point (52 atoms, 18 k-points, spin-polarised): 2.5 min on 16 vCPUs (AMD EPYC).", "PBEsol+U DFPT permittivity and Born charges with their ground state (52 atoms, 30 k-points, further k-points of its own for the field's response, spin-polarised): 4.0 min on 16 vCPUs (AMD EPYC).", "pydefect, image-charge correction: 2 s on 4 vCPUs (AMD EPYC).", "HSE06 ΔSCF core-level binding energy from a ground state and a core-hole run, 2 runs (104 atoms, 9 k-points, spin-polarised): 86 min to 3.5 h each on 32 vCPUs.", "r²SCAN single point (52 atoms, 18 k-points, spin-polarised): 16 s on 16 vCPUs (AMD EPYC).", "r²SCAN ΔSCF core-level binding energy from a ground state and a core-hole run, 2 runs (104 atoms, 9 k-points, spin-polarised): 14 to 17 min each on 16 vCPUs (Intel Xeon).", "Together these used 167 vCPU-hours."]}}